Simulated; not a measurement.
{"formula": "CaGeN2", "space_group": "Pna2_1", "property": "Bader charges", "method": {"name": "r²SCAN, with Bader's analysis of the density", "program": "our DFT code", "known_error": "In our tests on over 100 crystals, our DFT code's and VASP's mean charges of an element differed by 0.01 e in the median, and by about 0.3 e at most, in perchlorates, where our DFT code's match a calculation with all the electrons."}, "notes": ["A Bader charge is not an oxidation state: in a salt it's usually smaller, and in an alloy it also counts how the atoms share the space.", "Our own script averages the atoms' charges, and gives any maximum of the density on a bond between two like atoms of a non-metal or metalloid to those atoms.", "The remaining notes are on the crystal's structure and ground state.", "The gap in r²SCAN is typically 20 to 30% too narrow, by our tests."], "caution": "The crystal's structure or ground state is in some doubt; see the notes after the results.", "structure": {"cell": {"a": 5.362, "b": 7.707, "c": 5.248}, "sites": [["Ca", "4a", 0.0535, 0.1231, 0], ["Ge", "4a", 0.058, 0.6257, 0.0308], ["N", "4a", 0.0179, 0.5861, 0.3811], ["N", "4a", 0.1036, 0.1653, 0.4595]], "relaxed_in": "r²SCAN", "starting_structure": "a guess, made by putting other elements into a known structure and scaling its cell"}, "values": {"mean_charges_e": {"Ca": 1.5, "Ge": 2.02, "N": -1.76}, "mean_basin_volumes_Å3": {"Ca": 12.6, "Ge": 9.2, "N": 16.2}}, "ground_state": {"method": "r²SCAN", "program": "our DFT code", "energy_above_hull_meV_per_atom": 16, "magnetic_order": "none"}, "notes_on_the_results": {"notes": ["The remaining notes are on the crystal's structure and ground state.", "The crystal lies 16 meV per atom above another structure of this formula, one from our own calculations in space group Pca2_1.", "Another structure of this formula, one from the Materials Project in space group I-42d, lies 9 meV per atom below the crystal."]}, "run_times": {"this_property": ["Our DFT code, r²SCAN single point with Bader charges (16 atoms, 200 k-points): 21 s on 4 vCPUs (AMD EPYC)."]}}